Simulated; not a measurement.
{"formula": "Ag2InSnS4", "space_group": "Pmn2_1", "property": "electric field gradients and quadrupole couplings", "method": {"name": "r²SCAN+rVV10", "program": "dft", "known_error": "In our tests on 74 crystals, 83 quadrupole couplings of various elements lay typically 10% from the measured ones, and within 25% four times in five, though small ones can be far off."}, "notes": ["The gradients are for atoms at rest. Vzz is the tensor's principal value of largest size. A coupling is the size of eQVzz/h, for the isotope's tabulated quadrupole moment Q (Stone, IAEA, INDC(NDS)-0833, 2021). A site's number counts its element's sites in the structure's order.", "Spin–orbit coupling is left out, which can move the gradients at and beside In and Sn. In our tests it moved some heavy elements' by next to nothing, and Bi's in Bi₂Se₃ by over half."], "caution": "Some of these results are doubtful; see the notes after them.", "structure": {"cell": {"a": 8.763, "b": 6.887, "c": 6.528}, "sites": [["Ag", "4b", 0.2525, 0.1882, 0], ["In", "2a", 0, 0.662, 0.0014], ["Sn", "2a", 0, 0.3043, 0.5149], ["S", "2a", 0, 0.3224, 0.1294], ["S", "2a", 0, 0.6552, 0.6175], ["S", "4b", 0.236, 0.8284, 0.1103]], "relaxed_in": "r²SCAN+rVV10", "starting_structure": "a calculated one from the Alexandria database"}, "values": {"sites": {"Ag": {"Vzz_1e21_V_per_m2": 2.62, "asymmetry": 0.33}, "In": {"Vzz_1e21_V_per_m2": 1.92, "asymmetry": 0.09, "Vzz_axis": "at 80° to its shortest bond (to S)", "isotope": "115In", "quadrupole_coupling_size_MHz": 35.7, "highest_NQR_line_MHz": 5.95}, "Sn": {"Vzz_1e21_V_per_m2": 2.27, "asymmetry": 0.09}, "S1": {"Vzz_1e21_V_per_m2": 7.6, "asymmetry": 0.59, "isotope": "33S", "quadrupole_coupling_size_MHz": 12.8, "highest_NQR_line_MHz": 6.74}, "S2": {"Vzz_1e21_V_per_m2": -6.56, "asymmetry": 0.87, "isotope": "33S", "quadrupole_coupling_size_MHz": 11.0, "highest_NQR_line_MHz": 6.17}, "S3": {"Vzz_1e21_V_per_m2": 11.5, "asymmetry": 0.37, "isotope": "33S", "quadrupole_coupling_size_MHz": 19.3, "highest_NQR_line_MHz": 9.86}}}, "ground_state": {"method": "r²SCAN+rVV10", "program": "dft", "energy_above_hull_meV_per_atom": 124, "magnetic_order": "none"}, "notes_on_the_results": {"notes": ["Among the atoms of In, Vzz lies along 2 different directions.", "By Löwdin's projections, In's p orbital along the axis of Vzz holds 0.51 electrons, and the two across it 0.53 each on average. These counts move charge from anions to cations, so they compare only between sites with like neighbours, and to about 0.03 electron. In our tests an imbalance of under 0.2 electron followed the gradient poorly.", "At Ag, Sn, S1, S2 and S3, a coarser mesh of k-points may change the gradient by up to a quarter, or by 0.04 × 10²¹ V/m² where it is small.", "Where the asymmetry is near 1, Vzz's sign and axis say little."]}, "run_times": {"this_property": ["r²SCAN+rVV10 single point with electric field gradients, 2 runs (16 atoms): 25 s (240 k-points) and 46 s (480 k-points) on 16 vCPUs (AMD EPYC).", "r²SCAN+rVV10 single point (16 atoms, 240 k-points): 39 s on 16 vCPUs (AMD EPYC).", "Together these used 29 vCPU-minutes."]}}